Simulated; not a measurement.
{"formula": "Cu2InGaTe2Se2", "space_group": "C2", "property": "point defect", "of": {"defect": "Se vacancy"}, "method": {"name": "HSE06 supercell at one k-point, with the atoms held where r²SCAN+rVV10 left them after a search in PBEsol, and corrected for its size", "program": "VASP 6.6.1, with our DFT code for the band gap and the permittivities, and pydefect 0.10.1 for the correction", "known_error": "Seven anion vacancies' levels were 0.5 eV from measured ones on average."}, "notes": ["The remaining notes are on the crystal's structure and ground state.", "r²SCAN+rVV10 puts Cu's and Ag's filled d levels too high, so such a compound's gap is typically 0.6 to 1.1 eV too narrow, and can close.", "With spin–orbit coupling a gap in r²SCAN+rVV10 is usually too narrow, so it needn't be nearer the real one than the gap without."], "caution": "Some of these results are doubtful; see the notes after them.", "structure": {"cell": {"a": 8.336, "b": 11.744, "c": 5.893, "beta": 134.89}, "sites": [["Cu", "2a", 0, 0, 0], ["Cu", "2b", 0, 0.2748, 0.5], ["In", "2a", 0, 0.5055, 0], ["Ga", "2b", 0, 0.769, 0.5], ["Te", "4c", 0.2236, 0.1433, 0.9858], ["Se", "4c", 0.2354, 0.8826, 0.4725]], "relaxed_in": "r²SCAN+rVV10", "starting_structure": "a calculated one from the Materials Project"}, "values": {"host_band_gap_eV": 0.97, "stable_charges": [0], "transition_levels": []}, "ground_state": {"method": "r²SCAN+rVV10", "program": "our DFT code", "energy_above_hull_meV_per_atom": 34, "magnetic_order": "none"}, "notes_on_the_results": {"notes": ["Charges from +2 to −2 were calculated, in a supercell of 48 atoms whose images lie 11.0 Å apart. There, at one mean-value k-point, away from Γ, VASP relaxed 13 defect structures with PBEsol, and then, with r²SCAN+rVV10, the best at each charge that the defect held. A relaxation stops, often at its first step in the second functional, once it is predicted to gain under 4 meV more in the first or 8 meV in the second, and that gain is counted. One that runs out of steps may have up to 50 meV left. The size correction (after Kumagai and Oba) uses a static permittivity of 12.0 to 12.6 by axis, from our DFT code's perturbation theory with r²SCAN. That functional gives this crystal a direct gap of only 0.38 eV, so the permittivity is a rough one, from a coarse k-mesh that avoids the points of high symmetry.", "VASP then ran HSE06 on three of the defect's structures and on the perfect cell, with the atoms held. Those are the states that were stable in r²SCAN or might become so, and the hybrid hasn't tested any other charge. The valence-band top is the perfect cell's highest level, moved by r²SCAN's step from its k-point to the true top, and the gap of 1.0 eV is HSE06's by our DFT code. These values leave out spin–orbit coupling, which narrows the ground state's gap by 0.11 eV.", "The defect is neutral at every Fermi level, with no level found in the gap. No positive state was found to be stable in the gap. No negative state was found to be stable in the gap (though the crossing (0/−1) lies only 0.31 eV inside the conduction band).", "Counting from the valence-band top, the study from r²SCAN+rVV10's energies, in the same gap, has no level in the gap.", "At a charge of 0, its 2 nearest Cu (at first 2.41 to 2.45 Å away) move about 0.7 Å outwards, its nearest Ga (at first 2.47 Å away) moves about 0.3 Å inwards, and its nearest In (at first 2.63 Å away) moves about 0.65 Å inwards."]}, "run_times": {"this_property": ["Our DFT code, r²SCAN single point, 2 runs (8 atoms): 21 s (48 k-points) and 23 s (200 k-points) on 4 vCPUs.", "Our DFT code, r²SCAN single point with band energies (8 atoms, 128 k-points, bands at 180 k-points): 18 s on 16 vCPUs (AMD EPYC).", "Our DFT code, r²SCAN single point with band energies, 2 runs (8 atoms): 15 s (128 k-points, bands at 5 k-points) and 19 s (112 k-points, bands at 4 k-points) on 4 vCPUs.", "Our DFT code, HSE06 single point with band energies (8 atoms, 75 k-points, bands at 2 k-points): 2.3 min on 16 vCPUs (AMD EPYC).", "Our DFT code, HSE06 single point (8 atoms, 75 k-points): 77 s on 16 vCPUs (AMD EPYC).", "Our DFT code, r²SCAN DFPT permittivity and Born charges with their ground state (8 atoms, 45 k-points): 8.3 min on 4 vCPUs (Intel Xeon 6975P-C).", "Our DFT code, r²SCAN DFPT Γ-point phonons with their ground state (8 atoms, 45 k-points): 45 min on 4 vCPUs (Intel Xeon 6975P-C).", "pydefect, finite-size charge corrections, 13 runs: 1 to 3 s each on 4 vCPUs, summing to 28 s.", "Its runs, timed or not, include those on the perfect crystal, and the semilocal search for the defect's structures."]}}